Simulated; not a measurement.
{"formula": "CsBrCl", "space_group": "I4/mmm", "property": "spin–orbit splittings at the band edges", "method": {"name": "r²SCAN with spin–orbit coupling", "program": "dft", "known_error": "In our tests on 11 semiconductors with no atom heavier than tellurium, r²SCAN's split-off energies were typically 5% under the measured ones (in Carrier and Wei, arXiv:cond-mat/0403409), while its gaps are usually too narrow, and its spin splittings have had only one test against measurement (Sakano et al., arXiv:1205.3005)."}, "notes": ["The bands, and so the gap, were made self-consistent with spin–orbit coupling, with no atom moved.", "The crystal has an inversion, which with time reversal keeps every level twofold, so no band's spins are split.", "Coordinates of k are in the reciprocal axes of the conventional cell.", "The remaining notes are on the crystal's structure and ground state.", "The gap of a halide in r²SCAN+rVV10 is typically 25 to 35% too narrow, by our tests."], "structure": {"cell": {"a": 4.718, "c": 21.381}, "sites": [["Cs", "4e", 0, 0, 0.1513], ["Br", "4e", 0, 0, 0.4427], ["Cl", "4e", 0, 0, 0.3108]], "relaxed_in": "r²SCAN+rVV10", "starting_structure": "a calculated one, made by putting other elements into a structure from the Materials Project or the Crystallography Open Database and relaxing it with the learned potential PET-OMat"}, "values": {"r²SCAN_gap_without_the_coupling_eV": 2.66, "r²SCAN_gap_with_the_coupling_eV": 2.65, "valence_top_at": "zone-boundary point k = (0, 0, 1)", "conduction_bottom_at": "zone-boundary point k = (0, 0, 1)", "valence_spin_splitting_meV": 0, "valence_spin_splitting_coefficient_α_eV_Å": 0, "conduction_spin_splitting_meV": 0, "conduction_spin_splitting_coefficient_α_eV_Å": 0}, "ground_state": {"method": "r²SCAN+rVV10", "program": "dft", "energy_above_hull_meV_per_atom": 25, "magnetic_order": "none"}, "notes_on_the_results": {"notes": ["Without the coupling, the valence edge at the zone-boundary point k = (0, 0, 1) has three levels within 120 meV. With it, the second pair of levels there lies 27 meV lower than the first, and the third 240 meV lower. The closest fit to one threefold level has a split-off energy of 210 meV. That doesn't count as a value, since the fit misses one of the levels by 34 meV.", "Without the coupling, the conduction edge isn't a threefold level that lies clear of the other bands, so it gets no split-off energy."]}, "run_times": {"this_property": ["r²SCAN single point, 2 runs (6 atoms): 5 s (75 k-points) and 7 s (243 k-points) on 4 vCPUs (AMD EPYC).", "r²SCAN single point with band energies, 3 runs (6 atoms, 75 k-points): from 3 s (bands at 11 k-points) to 5 s (bands at 50 k-points) on 4 vCPUs (AMD EPYC), summing to 12 s.", "r²SCAN+SOC single point with band energies (6 atoms, 75 k-points, with a search for the band edges over many further k-points): 4 s on 16 vCPUs (AMD EPYC).", "Together these used 2.7 vCPU-minutes."]}}